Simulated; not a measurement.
{"property": "capture of carriers at a defect's level", "host": "SiGe, ordered as zinc blende (the real alloy is random)", "formula": "SiGe", "space_group": "F-43m", "defect": "B on a site of Si next to an interstitial F", "symbol": "B_Si–F_i", "level": "(-1/-2)", "method": "Every value is calculated by DFT, and not measured, in a plane-wave PAW program. The cell has 216 sites, on r²SCAN's lattice. Each charge's start came from a search of many sites, shapes and spins in r²SCAN and HSE06, on an earlier build. HSE06 relaxed those starts. To find two states that a downhill path joins, one charge's structure is then given the other charge and relaxed. There is no spin–orbit coupling, dispersion term, vibrational entropy or narrowing of the gap by vibrations.", "no_result_in_HSE06": "When the lowest B_Si–F_i(-1) was given an electron, it relaxed to a state 0.68 eV above the lowest B_Si–F_i(-2). When the lowest B_Si–F_i(-2) was given a hole, a carrier stayed spread over the cell as it relaxed. No two localised states with their level in the gap were obtained. So it has no curves, which doesn't show that the real defect lacks this level.", "run_times": ["HSE06 relaxation and search for lower electronic states in the DFT code, 4 runs (217 atoms): 49 to 70 s each on one H100."]}